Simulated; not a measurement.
{"what": "The passage of one Ru atom through graphene with a six-atom hole (one ring) whose 6 rim atoms are replaced by O.", "series": ["Metals through graphene with a six-atom hole (one ring) whose 6 rim atoms are replaced by O (the metal changes)", "Ru through openings in graphene (the opening changes)"], "method": "Plane-wave PAW DFT in our DFT code, with a smooth cutoff about 540 eV, Gaussian smearing of 0.05 eV, a dipole correction and a search for lower electronic states at each minimum and top. Structures, and every value that names no other method, are from r²SCAN+rVV10 on a shifted 2×2 k-mesh, at its own lattice constant. The values of HSE06+rVV10, rev-vdW-DF2, RPBE are single points at those structures, and not their own minima or saddles. HSE06's rVV10 has our DFT code's own fitted damping. RPBE has no dispersion. Each value under energies includes the change that r²SCAN+rVV10 gave on a shifted 4×4 k-mesh. The periodic cell is neutral, with one guest, and the sheet free-standing, with no substrate, metal film or field. Energies are static, with no zero-point or thermal terms, and with collinear spin and no spin–orbit coupling.", "search": "The learned potential PET-MAD-S 1.6 proposed the structures: it dropped the atom on up to ten spots of each face (or of one, where they're alike) and put it at 16 random places in the sheet, all within 3.4 Å of the defect's middle, and relaxed 5 ways through, of which 1 had its minima relaxed in DFT. The minima and tops given here were then relaxed in r²SCAN+rVV10, with every atom free and the cell fixed, the tops by a climbing elastic band. The atom was also dropped into the widest channel in r²SCAN+rVV10 itself. The path is the lowest over all those hops, which may be joined through copies by symmetry. Hops that looked far lower than the highest weren't climbed. No path was tried on which the atom stays behind in place of one of the sheet's, so a lower route may exist.", "lab_check": "The barriers are unchecked, as we found no measured one for a metal's passage through a known opening. Against related measurements, mostly on supported sheets or bulk crystals, r²SCAN+rVV10 missed two of our marks. Taking a top under the free atom's energy plus 0.3 eV as passable, it gave 4 of 5 reported outcomes (3 of them inferred with DFT's help), but not the only one that was blocked, Au at bilayer silica. For K on graphene it gave a binding 46% (0.46 eV) stronger, and a height just over 7% lower, than those on graphite, against marks of 25% and 7%. It met our marks on 6 bond lengths in graphene's holes (1.2% off on average; 4 are EXAFS fits of N-doped carbon powders) and on adatoms' sites and magnetism (5 of 6 right, but not Co's site).", "known_errors": "The search can miss a lower path or minimum. A second one, with other random starts and twice the effort, moved 5 of 58 random cases' barriers by over 0.1 eV: one down by 0.4 eV (53%), and four up by 8 to 14%. Another learned potential led DFT to a barrier over 0.1 eV lower in 2 of 27 (by 4 to 5%), and to such a deeper minimum in 1 of 28 (by 7% of its binding). Cells about twice as large moved 10 barriers by 0.05 eV on average (1.5% of their mean, but 45% of the smallest), and their binding energies by up to 7%, though the cases that depend most on the k-mesh weren't among them. In 4 cases VASP, on the same structures, differed by up to 0.02 eV in the barrier (at most 8%) and up to 0.13 eV in the binding energy (29% of that one).", "definitions": "A minimum counts if the guest has pulled none of the sheet's atoms from its place and lies within 4.2 Å of the defect's axis, or else only where no other was found. A landing is the lowest such one that an atom dropped from that side relaxed into, which can lie within the sheet, or at which the proposed paths stopped at over 0.5 Å from the middle on that side, if the way from there has the same top. A barrier is the path's top over that landing, so it leaves out the energy to get away again afterwards. The binding energy is the free atom's and the empty sheet's, less that of the deepest minimum that counts, which needn't lie on the path. A height is over the sheet's middle plane, as that lies about the atom. The solid metal is hcp Ru.", "empty_sheet": {"cell": "C60O6", "unstrained_lattice_constant_A": 2.455, "faces_are_alike": true, "widest_straight_channel_radius_to_the_nuclei_A": 2.83, "buckling_A": 0.0, "cell_moment_muB": {"r²SCAN+rVV10": 0.0, "HSE06+rVV10": 0.0, "rev-vdW-DF2": 0.0, "RPBE": 0.0}, "work_function_of_the_upper_face_eV": 4.06, "about": "This is the lowest form that was found from starts near the plain cut. One whose atoms have hopped to other sites could be lower.", "largest_move_as_the_opening_relaxed_A": 0.04}, "free_atom_moment_muB": {"r²SCAN+rVV10": 4.0, "HSE06+rVV10": 4.0, "rev-vdW-DF2": 4.0, "RPBE": 4.0}, "outcome": "From above the atom relaxes as far as it does from below, so no barrier was found on the way in. What holds it back is the depth of its minimum. Another drop stopped further out, at a height of 1.6 Å and 1.2 eV higher in r²SCAN+rVV10, and the hop in from there wasn't climbed. In its deepest minimum the guest has opened a bond of the sheet, and pushed one O 2.0 Å from its site. That minimum still counts, as each atom keeps at least half of its bonds.", "energies": {"barrier_from_above_eV": {"r²SCAN+rVV10": 0.0}, "binding_energy_eV": {"r²SCAN+rVV10": 1.61, "HSE06+rVV10": 1.19, "rev-vdW-DF2": 1.87, "RPBE": 1.0}, "deepest_minimum_over_the_solid_metal_eV": {"r²SCAN+rVV10": 5.06}, "deepest_minimum_over_an_adatom_on_the_perfect_sheet_eV": {"r²SCAN+rVV10": -0.17, "HSE06+rVV10": 0.17, "rev-vdW-DF2": -0.05, "RPBE": -0.08}}, "agreement": {"binding_energy": "The 4 functionals span 0.87 eV (54% of r²SCAN+rVV10's value), and agree on the sign."}, "landing_from_above": {"height_A": -0.04, "nearest_neighbours_A": {"C": [1.9, 2.04], "O": [1.92]}, "guest_hirshfeld_moment_muB": 1.03, "guest_bader_charge_e": 0.8, "sheet_bonds_opened": ["C–O from 1.39 to 2.87 Å"], "largest_move_of_a_sheet_atom_A": 2.01, "cell_moment_muB": {"r²SCAN+rVV10": 2.0, "HSE06+rVV10": 2.0, "rev-vdW-DF2": 1.97, "RPBE": 2.0}, "work_function_of_the_upper_face_eV": 4.09}, "structures": {"about": "Cartesian positions in Å, from r²SCAN+rVV10, of the guest and of 24 of the sheet's atoms about its way.", "cell": [[14.728, 0.0, 0.0], [-7.364, 12.755, 0.0], [0.0, 0.0, 14.0]], "empty": ["C -1.21 3.51 0.00", "O 0.00 2.83 0.00", "C 2.43 -2.80 0.00", "O 2.45 -1.41 0.00", "O 2.45 1.41 0.00", "C 3.64 0.70 0.00", "C 1.21 3.51 0.00", "C 2.43 2.80 0.00", "C 3.64 -0.70 0.00", "C -4.90 -2.83 0.00", "C -3.66 -3.53 0.00", "C -4.89 -1.40 0.00", "C -4.89 1.40 0.00", "C -3.64 0.70 0.00", "C -1.23 -4.93 0.00", "C -2.43 -2.80 0.00", "C -1.21 -3.51 0.00", "C -3.64 -0.70 0.00", "O -2.45 -1.41 0.00", "O -2.45 1.41 0.00", "C -3.66 3.53 0.00", "C -2.43 2.80 0.00", "O 0.00 -2.83 0.00", "C 1.21 -3.51 0.00"], "landing_from_above": ["Ru -1.86 -0.93 -0.45", "C -1.22 3.53 0.11", "O -0.02 2.84 0.09", "C 2.44 -2.81 -0.04", "O 2.44 -1.42 -0.06", "O 2.42 1.42 0.05", "C 3.62 0.71 0.04", "C 1.20 3.52 0.06", "C 2.41 2.81 0.06", "C 3.63 -0.70 0.00", "C -4.86 -2.80 -0.18", "C -3.65 -3.53 -0.29", "C -4.88 -1.35 -0.07", "C -4.95 1.48 0.19", "C -3.75 0.79 0.15", "C -1.20 -4.98 -0.02", "C -2.34 -2.90 -0.64", "C -1.16 -3.63 -0.24", "C -3.68 -0.57 -0.01", "O -2.21 -2.24 -1.82", "O -2.50 1.45 0.21", "C -3.67 3.56 0.18", "C -2.44 2.84 0.16", "O 0.02 -2.89 -0.24", "C 1.24 -3.53 -0.07"]}, "run_times": ["relaxation with r²SCAN+rVV10 in our DFT code (2 atoms): 4 s on 8 vCPUs (AMD EPYC).", "starting structures, relaxed by the learned potential PET-MAD-S 1.6 (66 atoms): 47 s on 4 vCPUs (AMD EPYC).", "r²SCAN+rVV10 relaxations in our DFT code, with searches for lower electronic states, 9 runs (66 to 67 atoms): 65 to 559 s each on 16 vCPUs (AMD EPYC).", "a search for resting places and paths, by the learned potential PET-MAD-S 1.6 (67 atoms): 1,310 s on 8 vCPUs (AMD EPYC).", "single points in our DFT code, with searches for lower electronic states, by r²SCAN+rVV10, rev-vdW-DF2, RPBE, 3 runs (1 to 67 atoms): 51 to 358 s each on 16 vCPUs (AMD EPYC).", "HSE06+rVV10 single point in our DFT code, started from r²SCAN+rVV10's, with searches for lower electronic states, 3 runs (1 to 67 atoms): 14 to 34 s each on one H200.", "r²SCAN+rVV10 relaxation of the solid metal in our DFT code (2 atoms): 16 s on 8 vCPUs (AMD EPYC)."]}